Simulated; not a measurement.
{"formula": "Pd4Ag2Au3", "space_group": "C2/m", "property": "orbital make-up of the electronic states", "method": {"name": "r²SCAN, with Löwdin's projections of the states", "program": "our DFT code", "known_error": "In our tests on 61 crystals, our DFT code and VASP agreed within 0.05 eV on a centre and 1 point on a share nine times in ten, but another choice of orbitals often changes a share by 10 to 60% of itself, and typically moves a centre by 0.1 eV, or by 0.3 for an early metal's d and 0.7 for a metal's p."}, "notes": ["Our DFT code projects the states on free atoms' orbitals, made orthogonal by Löwdin's method, and our own script averages over energy, so counts and shares are approximate.", "A shell's centre is the mean energy of the middle 80% of its filled states, over all its element's atoms, and its marks are the means around their 10% and 90% points. Its count includes its share of the bonds, so a formally empty shell has one too.", "Energies are from the Fermi level, and states are counted down to −12 eV. A shell may have gaps between its marks, so its centre is a mean and needn't be a level. Weight in a distant band can pull a mark far out, and the centre too.", "Densities of states are of both spins, and are converged to about 5%, except beside narrow peaks and in dips. Those at the Fermi level are averaged over about 0.1 eV, so beside a steep edge they take in its tail.", "The rest of the states lies in shells that aren't named, such as most elements' outer s, or in no orbital, as between the atoms. Most metals' empty p shells aren't projected on, so their neighbours' counts and shares take in part of that weight.", "These states are calculated without spin–orbit coupling, which would split Au 5d."], "values": {"filled_shells": {"Pd 4d": {"electrons_per_atom": 9.4, "centre_eV": -2.03, "lower_mark_eV": -4.6, "upper_mark_eV": -0.5}, "Ag 4d": {"electrons_per_atom": 9.8, "centre_eV": -4.3, "lower_mark_eV": -5.7, "upper_mark_eV": -2.3}, "Au 5d": {"electrons_per_atom": 9.7, "centre_eV": -4.0, "lower_mark_eV": -5.6, "upper_mark_eV": -1.6}}, "states_at_the_fermi_level_per_eV_per_atom": 0.41, "mean_states_per_eV_per_atom_in_ranges_from_the_fermi_level": {"−1.5 to 0 eV": 1.43, "−0.3 to 0 eV": 0.61, "0 to 0.3 eV": 0.31, "0 to 1.5 eV": 0.27}, "shares_at_the_fermi_level_percent": {"Pd 4d": 59, "Au 5d": 11, "Ag 4d": 3, "the rest": 28}, "states_at_the_fermi_level_per_eV_per_atom_of_its_element": {"Pd 4d": 0.54, "Ag 4d": 0.047, "Au 5d": 0.13}}, "structure": {"cell": {"a": 12.134, "b": 4.004, "c": 6.351, "beta": 108.79}, "sites": [["Pd", "4i", 0.2222, 0, 0.337], ["Pd", "4i", 0.4432, 0, 0.6652], ["Ag", "4i", 0.3336, 0, 0.999], ["Au", "2a", 0, 0, 0], ["Au", "4i", 0.1123, 0, 0.662]], "relaxed_in": "r²SCAN", "starting_structure": "a calculated one from the Open Quantum Materials Database"}, "ground_state": {"method": "r²SCAN", "program": "our DFT code", "energy_above_hull_meV_per_atom": 4, "magnetic_order": "none"}, "notes_on_the_results": {"notes": ["Within 1.5 eV of the Fermi level the density of states, per eV and atom and averaged over about 0.1 eV, is highest (2.00) at −0.60 eV. Within 1.5 eV of the Fermi level it is lowest (0.25) at +1.25 eV."]}, "run_times": {"this_property": ["Our DFT code, r²SCAN single point with density of states (9 atoms, 486 k-points, 3,179-point k-mesh for the density of states): 43 s on 16 vCPUs (AMD EPYC)."]}}